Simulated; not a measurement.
{"formula": "Mg2ZrIn", "space_group": "P4/mmm", "property": "plasma frequency and Fermi velocity", "method": {"name": "r²SCAN", "program": "The DFT code and BoltzTraP2 26.3.1", "known_error": "In our tests on 28 metals, its plasma frequencies missed the measured ones by 13% in the median and were mostly too high, most of all in the magnets Fe and FeSn, at 1.7 and 2.6 times the measured."}, "notes": ["BoltzTraP2 interpolated the bands from 231 irreducible k-points. The sums over the Fermi surface are at 300 K, without spin–orbit coupling. The plasma frequency is Drude's, unscreened. All electrons are taken to have one mean free path λ, which isn't calculated. Correlations that make electrons heavier are left out."], "values": {"plasma_frequency_eV": 4.09, "rms_fermi_velocity_1e5_m_per_s": 5.38, "resistivity_times_mean_free_path_1e-16_ohm_m2": 17.8, "lowest_plasma_frequency_eV": 4.06, "highest_plasma_frequency_eV": 4.1, "resistivity_times_mean_free_path_along_best_axis_1e-16_ohm_m2": 16.6, "resistivity_times_mean_free_path_along_worst_axis_1e-16_ohm_m2": 18.5}, "structure": {"cell": {"a": 4.352, "c": 4.523}, "sites": [["Mg", "2e", 0, 0.5, 0.5], ["Zr", "1a", 0, 0, 0], ["In", "1c", 0.5, 0.5, 0]], "relaxed_in": "r²SCAN", "starting_structure": "a calculated one from the Alexandria database"}, "ground_state": {"method": "r²SCAN", "program": "dft", "energy_above_hull_meV_per_atom": 0, "magnetic_order": "none"}, "notes_on_the_results": {"notes": ["The plasma frequency is 4.10 eV in the ab plane and 4.06 along c, with a root mean square of 4.09. On their own k-mesh, these sums have 0.47 states per eV and atom at the Fermi level.", "The resistivity times λ is 18.5 × 10⁻¹⁶ Ω m² in the ab plane and 16.6 along c, with a harmonic mean of 17.8."]}, "run_times": {"this_property": ["r²SCAN single point with band energies, 3 runs (4 atoms, 500 k-points): from 9 s (bands at 90 k-points) to 14 s (bands at 320 k-points) on 4 vCPUs (AMD EPYC), summing to 36 s.", "BoltzTraP2, band interpolation and Boltzmann transport, 2 runs (4 atoms, 4 bands): 7 s (231 irreducible k-points) and 8 s (90 irreducible k-points) on 4 vCPUs (AMD EPYC).", "Together these used 3.4 vCPU-minutes."]}}